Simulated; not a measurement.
{"formula": "Sn2O(SO4)", "space_group": "P-42_1c", "property": "point defect", "of": {"defect": "Mn on Sn's site", "site": ["Sn", "8e", 0.005, 0.1618, 0.1337]}, "method": {"name": "r²SCAN supercell at one k-point, searched from several starting structures in PBEsol, relaxed in VASP, given its energies by single points in our DFT code, corrected for its size, and set against HSE06's band edges", "program": "VASP 6.6.1 for the supercells' structures, with our DFT code for their energies, our DFT code for the band edges and the permittivity, and pydefect 0.10.1 for the correction", "known_error": "Twenty-nine levels of Ti to Cu, nearly all in tetrahedral semiconductors, were 0.2 eV from measured ones on average, but both in gaps of over 3.5 eV were 0.8 too high; formation energies were 0.5 eV off for Schottky and Frenkel pairs, nearly all in halides, and a like calculation of neutral oxygen vacancies was 0.8 eV off. All those tests but the oxygen vacancies' had VASP's energies for the supercells, and not our DFT code's. The cells weren't relaxed again in our DFT code, which would usually change the energies only slightly. A capture's relaxation and emission peak are more sensitive to that."}, "notes": ["The remaining notes are on the crystal's structure and ground state.", "The gap in r²SCAN is typically 20 to 30% too narrow, by our tests."], "caution": "Some of these results are doubtful; see the notes after them.", "structure": {"cell": {"a": 10.979, "c": 8.974}, "sites": [["Sn", "8e", 0.005, 0.1618, 0.1337], ["Sn", "8e", 0.0154, 0.2896, 0.757], ["S", "8e", 0.2072, 0.7925, 0.5078], ["O", "8e", 0.0169, 0.1266, 0.8881], ["O", "8e", 0.102, 0.8322, 0.5989], ["O", "8e", 0.1521, 0.321, 0.438], ["O", "8e", 0.1583, 0.7151, 0.0055], ["O", "8e", 0.1653, 0.1871, 0.65]], "relaxed_in": "r²SCAN", "starting_structure": "a calculated one from the Materials Project"}, "values": {"host_band_gap_eV": 4.59, "stable_charges": [3, 1, 0, -3], "further_charges_may_be_stable": true, "transition_levels": [{"charges": "+3/+1", "above_valence_band_eV": 0.43, "below_conduction_band_eV": 4.17}, {"charges": "+1/0", "above_valence_band_eV": 1.35, "below_conduction_band_eV": 3.24}, {"charges": "0/-3", "above_valence_band_eV": 3.74, "below_conduction_band_eV": 0.86}], "formation_energy_with_fermi_level_at_valence_band_top_eV": {"+3": -1.51, "+2": -1.02, "+1": -0.65, "0": 0.69, "-1": 4.8, "-2": 8.65, "-3": 11.9}, "formation_energy_with_fermi_level_in_mid_gap_eV": 0.69, "growth_for_these_energies": {"favours_the_defect": "most", "chemical_potentials_from_elements_at_0_K_eV": {"Mn": -3.47, "Sn": -2.16}, "in_equilibrium_with": ["the phases into which the crystal would decompose, in its place", "elemental S", "solid SnO₂ from the Materials Project", "solid Sn(SO₄)₂ from the Materials Project", "solid MnSO₄ from the Materials Project"]}, "unpaired_electrons": {"+3": null, "+1": 4, "0": 5, "-3": 4}, "capture_of_a_carrier": {"charge_before": 1, "captures": "electron", "zero_phonon_line_eV": 3.24, "relaxation_energy_eV": 1.57, "mean_phonon_energy_meV": 64, "huang_rhys_factor": null, "classical_barrier_to_nonradiative_capture_eV": 0.45, "emission_peak_if_radiative_eV": 1.67, "emission_width_at_300_K_eV": 0.81}}, "ground_state": {"method": "r²SCAN", "program": "our DFT code", "energy_above_hull_meV_per_atom": 164, "magnetic_order": "none"}, "notes_on_the_results": {"notes": ["Charges from +3 to −3 were calculated, in a supercell of 128 atoms whose images lie 14.2 Å apart. There, at one mean-value k-point, away from Γ, VASP relaxed 50 defect structures with PBEsol, and then, with r²SCAN, the best at each charge that the defect held. A relaxation stops, often at its first step in the second functional, once it is predicted to gain under 4 meV more in the first or 8 meV in the second, and that gain is counted. One that runs out of steps may have up to 50 meV left. The size correction (after Kumagai and Oba) uses a static permittivity of 15.7 to 17.3 by axis. Of two sites it is on the one that is lowest in PBEsol at a charge of +3. Its other charges were started only there, and on another site its levels may differ.", "Aligned by the mean electrostatic potential, HSE06's valence-band top lies 0.38 eV below r²SCAN's, and its conduction-band bottom 0.27 eV above r²SCAN's, whose gap is 3.94 eV with the supercell's settings. These values leave out spin–orbit coupling, which narrows the ground state's gap by 0.02 eV. Unless it is said below, a deep level stays put while those edges move, so its depth changes by that edge's shift.", "The formation energies and levels are from single points in our DFT code with r²SCAN, at the same k-point, on the structures that VASP relaxed: the perfect cell's and the defect's at charges of +3, +2, +1, 0, −1, −2 and −3. The elements' energies are our DFT code's too, as the chemical potentials are. The structures, the spins, the orbitals that decide which states count and the relaxation that follows a capture are VASP's. So are r²SCAN's own gap and band edges above, and the energy by which the perfect crystal traps a carrier, which therefore compares only roughly with the energies here.", "The level (+3/+1) takes more than one electron at once, but there the charge +2 lies 0.06 eV higher, so near that a negative U isn't shown. The level (0/−3) takes more than one electron at once (negative U), and there the charge −1 lies 0.37 eV higher and −2 lies 0.48 eV higher.", "At a charge of +3, with two unpaired electrons and 75% of the atoms' spin on one Mn, it has 5 O at 1.79 to 1.99 Å, where Sn had 4 O at 2.16 to 2.52 Å, and lies 0.7 Å off the site, and 2 O atoms have moved 2.1 Å towards the defect's site. At a charge of +1, with four unpaired electrons and 96% of the atoms' spin on one Mn, it has 5 O at 1.85 to 2.11 Å, where Sn had 4 O at 2.16 to 2.52 Å, and lies 0.5 Å off the site, and 2 O atoms have moved 2.1 Å towards the defect's site. At a charge of 0, with five unpaired electrons and 96% of the atoms' spin on one Mn, it has 5 O at 2.02 to 2.30 Å, where Sn had 4 O at 2.16 to 2.52 Å, and lies 0.3 Å off the site, and 2 O atoms have moved 1.9 to 2.0 Å towards the defect's site. At a charge of −3, with four unpaired electrons and 87% of the atoms' spin on one Mn, it has 4 O at 2.14 to 2.43 Å, where Sn had 4 O at 2.16 to 2.52 Å, and one Sn atom has moved 1.7 Å towards the defect's site.", "These energies put the crystal 164 meV per atom above its competing phases of other formulas, so it is taken as level with them, which narrows the chemical potentials' range or fixes them.", "At a charge of +1 the defect can capture an electron from the conduction-band bottom, which frees 3.24 eV. The atoms then move, and give 1.57 eV to phonons, so the emission peaks at 1.67 eV. Of that relaxation, 0.35 eV is the correction for the cell's size, mostly for the ions' polarisation beyond it. The motion and its forces are only those within the cell. By the forces that set off that motion, the phonons' mean energy is 64 meV, and so the Huang–Rhys factor is 25. That makes the band 0.75 eV wide at half its height in the cold, and 0.81 eV at 300 K. The two states' parabolas cross 0.45 eV up, which is the classical barrier to capture without light. Any error in HSE06's gap passes into these energies. Stiff modes rule the phonons' mean energy, and far softer ones may rule the atoms' motion, so that Huang–Rhys factor can't be trusted. This isn't the light of a transition within Mn's own d or f shells, which wasn't calculated. The electron is taken from its band's edge, though by this method it first traps itself in this crystal, by 0.81 eV, which would lower the zero-phonon line by as much. In our tests in GaN, this method's emission peaks were 0.15 to 0.9 eV too low.", "At a charge of +3, +1 and −3 at least one starting structure didn't settle, or rearranged the whole cell, and is left out. Where Mn has a partly filled d or f shell, its levels are less sure, since r²SCAN misplaces such a shell. The spin isn't settled, since with four unpaired electrons the charge of +3 lies only about 0.01 eV higher than with two.", "O₂ is taken as no richer than at 1000 K and 1 bar, and all else is at 0 K. With the Fermi level less than 0.65 eV above the valence-band top, or less than 0.63 eV below the conduction-band bottom, its energy is below zero, so it would form until it had pushed the Fermi level back. No growth is in equilibrium with so unstable a crystal. Its own atoms' chemical potentials are on average 0.16 eV higher than those that are used, and one element's may be many times that, which would shift the formation energies, but not the levels.", "By this method, the last hole at a charge of +3 is bound hardly more deeply, if at all, than one that traps itself in the perfect crystal, which gains 1.01 eV with its self-interaction avoided. So it may belong or pass to the host, and that charge may not be stable. By this method, the last electron at a charge of −3 is bound hardly more deeply, if at all, than one that traps itself in the perfect crystal, which gains 0.81 eV with its self-interaction avoided. So it may belong or pass to the host, and that charge may not be stable. Only the nearest neighbours are listed, so longer bonds may be left out. HSE06 often makes so wide a gap too narrow, by a few tenths of an eV or, in the widest, by over 2 eV, so levels may lie further from one edge or both than is given, and one just inside the true gap may be missed. The edges' error also passes into the formation energies of charged states, and of those with a shallow or localised carrier.", "The remaining notes are on the crystal's structure and ground state.", "Learned potentials relaxed some other structures of this formula and put them higher, and DFT didn't calculate them, so one may still be lower."]}, "run_times": {"this_property": ["Our DFT code, r²SCAN single point, 2 runs (64 atoms): 30 s (3×3×3 k-mesh) and 2.2 min (54 k-points) on 4 vCPUs (Intel Xeon).", "Our DFT code, HSE06 single point (64 atoms, 4 k-points): 5.3 min on 32 vCPUs (Intel Xeon).", "Our DFT code, r²SCAN single point with band energies (64 atoms, 16 k-points, bands at 4 k-points): 25 s on 16 vCPUs (Intel Xeon).", "Our DFT code, r²SCAN DFPT Γ-point phonons, permittivity and Born charges with their ground state (64 atoms, 3×3×3 k-mesh, further k-points of its own for the field's response): 9.2 min on 16 vCPUs (AMD EPYC).", "pydefect, finite-size charge corrections, 51 runs: 2 to 4 s each on 4 vCPUs, summing to 1.9 min.", "Our DFT code, r²SCAN single point, 8 runs (128 atoms, 1 k-point): from 89 s to 10 min (spin-polarised, charged cell) on 4 vCPUs (Intel Xeon), summing to 44 min.", "Its runs, timed or not, include those on the perfect crystal, and any on an element, but not those behind its hull of competing phases."]}}